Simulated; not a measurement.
{"title": "On CoCl₂(10-14) with one added CoCl₂ unit, one Co atom takes 1 NMe₂ in exchange for the surface's halide", "sort": "ligand exchange", "process": "A model of a step in thermal atomic layer etching. Materials and reagents are varied systematically, so this pair needn't be a known or workable etch.", "surface": "CoCl₂(10-14) with one added CoCl₂ unit. The reacting atom is the added Co. As prepared it has 4 Cl as neighbours, of which 1 Cl is terminal. But the starting surface here is a rebuilt form that a search found, 0.15 eV below the prepared one in r²SCAN+rVV10, in which the Co atom has moved 2.9 Å and has 4 Cl as neighbours.", "notation": "Each energy is that of its equation's right side less the left, so it's negative where energy is released. What isn't in square brackets is a gas. NMe₂ is dimethylamide.", "series": [{"series": "On chlorides, heavier halides and chlorinated surfaces, a metal atom takes 1 NMe₂ in exchange for the surface's halide", "what_changes": "the surface", "here": "CoCl₂(10-14) with one added CoCl₂ unit"}, {"series": "On CoCl₂(10-14) with one added CoCl₂ unit, one Co atom takes 1 of an anionic ligand in exchange for the surface's halide", "what_changes": "the ligand", "here": "NMe₂"}, {"series": "On CoCl₂(10-14) with one added CoCl₂ unit, one Co atom takes one NMe₂ after another", "what_changes": "their number", "here": 1}], "method": {"slab": "The slab was cut from the crystal, at r²SCAN+rVV10's lattice, as a stoichiometric and nonpolar one whose ending the learned potential PET-MAD chose. Both its sides were relaxed in r²SCAN+rVV10 before its lowest atoms were held. One formula unit was then put on top, in the lowest place that the potential found, as a model of a rough surface. Its ions start in high spin, all parallel. The searches for lower electronic states keep that order, and no Hubbard U is used. For this record DFT relaxed all but the 18 held atoms of the slab's 75 (Co₂₅Cl₅₀), in a periodic cell of 12.70 by 12.70 Å at 67° (1.49 nm²) that is 30 Å high.", "dft": "Plane-wave PAW DFT in our DFT code, with a cutoff of 570 eV (around which the plane waves fade out), the Γ point alone, Gaussian smearing of 0.02 eV and a dipole correction. Each gas is one molecule in a box, at the same cutoff. Structures were converged on r²SCAN+rVV10's own forces, to 0.03 eV/Å unless a doubt says otherwise, by our optimiser, in which a learned potential only chooses the next point. Each energy is then a single point with a search for lower electronic states, magnetic ones included. The values in HSE06-D3(BJ), rev-vdW-DF2, RPBE and ωB97M-V are such single points on r²SCAN+rVV10's structures, and not those methods' own minima or saddles. RPBE has no dispersion term, so can put a state that dispersion binds, as it does a large adsorbed molecule, far too high.", "search": "Each changed surface was searched with the potential PET-MAD-S 1.6, learned from r²SCAN without spin, with D3(BJ) added, in 144 to 480 relaxations from random starts, short hot dynamics, ligands placed anew and hops of anions. That potential was shown Mg in place of Co, and Zn for the reacting atom. The lowest forms were then annealed and ranked again by a second learned potential, for further starts. Only forms in which every ligand is whole and bonded to the reacting atom, and no other metal atom has moved by over 1.6 Å, were counted. Those counts include a deeper search, from new starts and with more moves of anions, for the surface without its Co atom and 2 Cl. The vacancy was also searched without the limit on moves, which gained 0.1 eV at most. More starts were then made from these states' forms and their relatives' (with other ligands, or more or fewer, on this slab or a like one), and most were first relaxed and ranked with a second learned potential. Such a start led DFT to the given form of [the starting surface]. This record's counts and times leave out that ranking, and the starts that weren't kept. Molecules' shapes and spins were searched with the learned potential OrbMol-v2. DFT relaxed the lowest one or few of each, and its own lowest is given. A lower form may exist.", "crystal": "The bulk crystal is CoCl₂ in the space group R-3m, relaxed in r²SCAN+rVV10, with a 7×7×7 mesh of k-points. It starts as a ferromagnet, and its largest moment in μB ends at 2.7 in HSE06-D3(BJ), 2.5 in RPBE, 2.5 in rev-vdW-DF2, 2.6 in r²SCAN+rVV10 and 2.7 in ωB97M-V."}, "known_errors": ["This sort missed our check against the temperatures at which chlorosilanes and TiCl₄ begin to etch fluoride powders, which tests only an order. Over 17 cases, the energy of an atom's whole removal from one flat face in r²SCAN+rVV10 put 28 of 38 like pairs (74%) in the measured order, where the mark was 75% and chance gives 50%. Those cases rest on seven slabs, and no other ligand or sort of surface was tested.", "A search with twice the effort and another seed led DFT to a form of one of the changed surfaces over 0.1 eV lower in 11 of 46 repeated cases (by up to 1.33 eV). Those repeats were made without any deeper search. On halides, slabs with 1.5 to 2.1 times the atoms changed 12 cases' energies by 0.076 eV on average (2.1% of their mean size), and by at most 0.22. VASP, on the same structures and where it found the same total moments, changed 26 cases' energies by 0.035 eV on average (1.3% of their mean size), and by at most 0.18. A finer k-mesh changed 24 cases' energies by 0.007 eV on average (0.2% of their mean size), and by at most 0.08.", "With two or more ligands on the atom, one search alone can miss a far lower form. ", "Molecules and crystals passed our check of the changes between like cases, against measured or tabulated enthalpies, which include the vibrations that these energies lack. r²SCAN+rVV10's mean errors, with their shares of the enthalpies' mean size, were 0.17 eV (5%) for 19 sublimations of halides, 0.10 eV (9%) for 13 gaseous dimers and adducts, 0.31 eV (33%) for 9 gas reactions that each exchange two to four F for Cl (half of it from InF₃ alone) and 0.33 eV (35%) for 4 reactions that form gaseous acetylacetonates. In the first two groups its values mostly lie above the enthalpies. On r²SCAN+rVV10's structures the four shares were 4, 8, 50 and 52% in HSE06-D3(BJ); 11, 10, 39 and 46% in rev-vdW-DF2; 43, 42, 41 and 53% in RPBE; 4, 5, 35 and 24% in ωB97M-V.", "Energies are electronic ones, extrapolated to no smearing, with no zero-point, thermal or entropy terms and no spin–orbit coupling. They hold for this slab and coverage, and the slab's size wasn't varied for this case.", "These are differences between minima. No barrier was calculated, nor any decomposition of the ligands, and each gas is the one written molecule, though some would condense or form larger ones."], "values": [{"quantity": "energy to take up the last ligand from its acid", "definition": "[the starting surface] + HNMe₂ → [the surface with 1 NMe₂ on its Co atom and 1 Cl fewer] + HCl", "eV": {"r²SCAN+rVV10": 0.33, "HSE06-D3(BJ)": 0.45, "rev-vdW-DF2": 0.22, "RPBE": 0.62}, "agreement": "The 3 methods with dispersion agree on the sign, and span 0.23 eV, or 70% of r²SCAN+rVV10's value. RPBE, without dispersion, has the same sign as r²SCAN+rVV10."}, {"quantity": "energy for the atom to leave with its ligands", "definition": "[the surface with 1 NMe₂ on its Co atom and 1 Cl fewer] → [the surface without its Co atom and 2 Cl] + CoCl(NMe₂)", "eV": {"r²SCAN+rVV10": 2.07, "HSE06-D3(BJ)": 1.94, "rev-vdW-DF2": 1.94, "RPBE": 0.55}, "agreement": "The 3 methods with dispersion agree on the sign, and span 0.13 eV, or 6% of r²SCAN+rVV10's value. RPBE, without dispersion, has the same sign as r²SCAN+rVV10."}, {"quantity": "energy for the atom to leave as its plain halide", "definition": "[the starting surface] → [the surface without its Co atom and 2 Cl] + CoCl₂", "eV": {"r²SCAN+rVV10": 1.56, "HSE06-D3(BJ)": 1.38, "rev-vdW-DF2": 1.44, "RPBE": 0.37, "ωB97M-V": 1.33}, "agreement": "The 4 methods with dispersion agree on the sign, and span 0.23 eV, or 15% of r²SCAN+rVV10's value. RPBE, without dispersion, has the same sign as r²SCAN+rVV10."}, {"quantity": "energy of the whole removal from this site", "definition": "[the starting surface] + HNMe₂ → [the surface without its Co atom and 2 Cl] + CoCl(NMe₂) + HCl", "eV": {"r²SCAN+rVV10": 2.4, "HSE06-D3(BJ)": 2.39, "rev-vdW-DF2": 2.15, "RPBE": 1.18, "ωB97M-V": 2.42}, "agreement": "The 4 methods with dispersion agree on the sign, and span 0.27 eV, or 11% of r²SCAN+rVV10's value. RPBE, without dispersion, has the same sign as r²SCAN+rVV10."}, {"quantity": "energy of the whole removal from the bulk crystal", "definition": "[one Co atom's share of the bulk crystal] + HNMe₂ → CoCl(NMe₂) + HCl", "eV": {"r²SCAN+rVV10": 3.14, "HSE06-D3(BJ)": 3.36, "rev-vdW-DF2": 2.6, "RPBE": 1.58, "ωB97M-V": 3.46}, "agreement": "The 4 methods with dispersion agree on the sign, and span 0.86 eV, or 27% of r²SCAN+rVV10's value. RPBE, without dispersion, has the same sign as r²SCAN+rVV10."}], "notes": ["With 1 NMe₂, the Co atom has moved 3.6 Å from its place in the rebuilt surface.", "In rev-vdW-DF2 a slab has next to no gap where r²SCAN+rVV10 gives it one, so those values are less sure.", "HSE06-D3(BJ)'s values are less sure, since the program warned of the starting surface, the surface with 1 NMe₂ on its Co atom and 1 Cl fewer and the surface without its Co atom and 2 Cl (dispersion reference change)."], "states": {"about": "All of these are r²SCAN+rVV10's, unless a key names another method. An atom's number is its place in the cell, and a bonded neighbour is any atom within about 1.3 times the sum of the covalent radii. Atoms' moments are Hirshfeld's. A slab's gap and edges are those of the whole thin slab at its k-points, surface states and underside included, so they aren't the material's own. Where a molecule has no bound empty level, its LUMO is a state of its box. The dipole is the whole cell's, and is positive where its positive end is on top. Numbers differ from state to state. Positions are those of the reacting atom, its ligands and their bonded neighbours, or of the atoms around a vacancy, with the vacuum along +z.", "each": [{"state": "the starting surface", "formula": "Co₂₅Cl₅₀", "other_starts_relaxed_by_dft_lie_higher_by_eV": [0.15], "bonded_neighbours_Å": {"Co73": "Cl74 2.19, Cl75 2.19, Cl63 2.30, Cl45 2.39"}, "bonds_that_tie_it_to_the_surface_Å": {"Co73": [2.19, 2.19, 2.3, 2.39]}, "bader_charges_e": {"Co73": 1.1}, "moments_muB": {"cell": 75.0, "Co73": 2.51, "sizes on the other Co": "2.62 to 2.64"}, "gap_eV": {"r²SCAN+rVV10": 1.24, "HSE06-D3(BJ)": 3.71}, "band_edges_from_the_vacuum_eV": {"r²SCAN+rVV10": {"highest_filled": -6.59, "lowest_empty": -5.35}, "HSE06-D3(BJ)": {"highest_filled": -7.79, "lowest_empty": -4.08}}, "dipole_e_Å": -0.15, "positions_Å": "Cl45 9.24 -4.32 13.93; Cl63 7.39 -1.58 14.16; Co73 8.33 -3.00 15.70; Cl74 10.11 -1.91 16.36; Cl75 6.64 -4.23 16.36"}, {"state": "the surface with 1 NMe₂ on its Co atom and 1 Cl fewer", "formula": "Co₂₅C₂H₆NCl₄₉", "other_starts_relaxed_by_dft_lie_higher_by_eV": [0.0, 0.22, 0.22, 0.23], "bonded_neighbours_Å": {"Co73": "N75 1.89, Cl74 2.20, Cl62 2.32, Cl60 2.41"}, "bonds_that_tie_it_to_the_surface_Å": {"Co73": [2.2, 2.32, 2.41]}, "ligands'_bonds_to_metal_atoms_Å": ["NMe₂: N75–Co10 2.10, N75–Co73 1.89"], "rise_from_its_starting_place_Å": -0.04, "bader_charges_e": {"Co73": 1.05, "N75": -1.16, "sum over the ligands": -0.39}, "moments_muB": {"cell": 75.0, "Co73": 2.46, "N75": 0.22, "sizes on the other Co": "2.62 to 2.64"}, "gap_eV": {"r²SCAN+rVV10": 1.01, "HSE06-D3(BJ)": 3.17}, "band_edges_from_the_vacuum_eV": {"r²SCAN+rVV10": {"highest_filled": -5.75, "lowest_empty": -4.74}, "HSE06-D3(BJ)": {"highest_filled": -6.59, "lowest_empty": -3.42}}, "dipole_e_Å": 0.31, "positions_Å": "Co10 12.91 0.21 14.05; Cl60 12.15 -2.45 13.91; Cl62 10.33 0.39 14.12; Co73 11.31 -1.04 15.66; Cl74 9.58 -2.23 16.35; N75 12.89 -0.11 16.12; C76 14.00 -0.91 16.64; C77 12.70 1.10 16.92; H78 13.80 -1.20 17.68; H79 14.93 -0.34 16.63; H80 14.14 -1.81 16.05; H81 12.50 0.84 17.97; H82 11.87 1.69 16.53; H83 13.60 1.73 16.89"}, {"state": "HNMe₂", "formula": "C₂H₇N", "bonded_neighbours_Å": {"H1": "N2 1.01"}, "bader_charges_e": {"H1": 0.34, "N2": -1.03}}, {"state": "HCl", "formula": "HCl", "bonded_neighbours_Å": {"H1": "Cl2 1.28"}, "bader_charges_e": {"H1": 0.29, "Cl2": -0.29}}, {"state": "the surface without its Co atom and 2 Cl", "formula": "Co₂₄Cl₄₈", "other_starts_relaxed_by_dft_lie_higher_by_eV": [1.27], "bonded_neighbours_Å": {"Cl62": "Co15 2.32, Co17 2.32", "Cl45": "Co7 2.42, Co17 2.49, Co15 2.49", "Co17": "Cl62 2.32, Cl63 2.32, Cl47 2.35, Cl49 2.49, Cl45 2.49", "Co15": "Cl62 2.32, Cl72 2.32, Cl44 2.35, Cl60 2.49, Cl45 2.49", "Cl72": "Co10 2.32, Co15 2.32", "Co10": "Cl61 2.32, Cl72 2.32, Cl58 2.35, Cl60 2.49, Cl59 2.49"}, "moments_muB": {"cell": 72.0, "sizes on the other Co": "2.62 to 2.64"}, "gap_eV": {"r²SCAN+rVV10": 1.56, "HSE06-D3(BJ)": 3.9}, "dipole_e_Å": 0.01, "positions_Å": "Co10 17.50 11.90 13.64; Co15 14.56 9.95 13.64; Co17 11.62 8.00 13.64; Cl45 14.06 7.51 13.74; Cl62 12.31 10.15 14.15; Cl72 15.25 12.10 14.15"}, {"state": "CoCl(NMe₂)", "formula": "CoC₂H₆NCl", "other_starts_relaxed_by_dft_lie_higher_by_eV": [0.0], "bonded_neighbours_Å": {"Co1": "N3 1.80, Cl2 2.08"}, "bader_charges_e": {"Co1": 0.93, "Cl2": -0.62, "N3": -1.11}, "moments_muB": {"molecule": 3.0, "Co1": 2.43, "N3": 0.32, "Cl2": 0.13}, "homo_lumo_gap_eV": {"r²SCAN+rVV10": 1.97, "HSE06-D3(BJ)": 3.26}, "positions_Å": "Co1 8.43 9.89 8.68; Cl2 9.23 11.55 9.65; N3 8.05 8.35 7.82; C4 6.69 8.05 7.43; C5 8.96 7.29 7.46; H6 6.34 7.12 7.90; H7 6.62 7.91 6.34; H8 6.01 8.85 7.71; H9 8.68 6.34 7.93; H10 9.98 7.54 7.76; H11 8.95 7.13 6.37"}, {"state": "CoCl₂", "formula": "CoCl₂", "bonded_neighbours_Å": {"Co1": "Cl2 2.06, Cl3 2.06"}, "bader_charges_e": {"Co1": 1.06, "Cl3": -0.53}, "moments_muB": {"molecule": 3.0, "Co1": 2.58, "Cl2": 0.21, "Cl3": 0.21}}]}, "run_times": ["r²SCAN+rVV10 relaxation in our DFT code, with the learned potential PET-MAD choosing the steps, 12 runs (72 to 83 atoms): 349 to 1,624 s each on 16 vCPUs (AMD EPYC, AMD EPYC 9755, Intel Xeon).", "r²SCAN+rVV10 single point in our DFT code, with a search for lower electronic states, 12 runs (72 to 83 atoms): 265 to 901 s each on 16 vCPUs (AMD EPYC, AMD EPYC 9755, Intel Xeon, Intel Xeon 6975P-C).", "search for low forms with the learned potential PET-MAD and D3(BJ), 5 runs (72 to 83 atoms): 703 to 1,332 s each on 16 vCPUs (AMD EPYC, Intel Xeon).", "search for low forms with the learned potential PET-MAD and D3(BJ) (75 atoms): 936 s on 32 vCPUs (AMD EPYC).", "rev-vdW-DF2 single point in our DFT code, with a search for lower electronic states, 4 runs (72 to 83 atoms): 110 to 640 s each on 16 vCPUs (AMD EPYC, AMD EPYC 9755, Intel Xeon).", "RPBE single point in our DFT code, with a search for lower electronic states, 4 runs (72 to 83 atoms): 76 to 450 s each on 16 vCPUs (AMD EPYC, AMD EPYC 9755, Intel Xeon).", "HSE06-D3(BJ) single point in our DFT code, with a search for lower electronic states, 3 runs (72 to 75 atoms): 45 to 46 s each on one H100.", "ωB97M-V single point in our DFT code, with a search for lower electronic states, 2 runs (72 to 75 atoms): 138 to 149 s each on one H100.", "anneals by molecular dynamics, and relaxations with a learned potential, and not DFT, 3 runs (72 to 83 atoms): 70 to 110 s each on one shared H100.", "HSE06-D3(BJ) single point in our DFT code, with a search for lower electronic states (83 atoms): 2,039 s on 16 vCPUs (Intel Xeon 6975P-C).", "search for a molecule's low forms with the learned potential OrbMol-v2, 4 runs (2 to 11 atoms): 9 to 54 s each on 8 vCPUs (AMD EPYC).", "r²SCAN+rVV10 relaxation of a molecule in our DFT code, with the learned potential OrbMol-v2 choosing the steps, 5 runs (2 to 11 atoms): 13 to 1,848 s each on 16 vCPUs (AMD EPYC, Intel Xeon).", "r²SCAN+rVV10 single point of a molecule in our DFT code, with a search for lower electronic states, 3 runs (2 to 10 atoms): 37 to 79 s each on 8 vCPUs (AMD EPYC).", "rev-vdW-DF2 single point of a molecule in our DFT code, with a search for lower electronic states, 3 runs (2 to 10 atoms): 21 to 40 s each on 8 vCPUs (AMD EPYC).", "RPBE single point of a molecule in our DFT code, with a search for lower electronic states, 3 runs (2 to 10 atoms): 9 to 25 s each on 8 vCPUs (AMD EPYC).", "HSE06-D3(BJ) single point of a molecule in our DFT code, with a search for lower electronic states, 2 runs (2 to 10 atoms): 17 to 29 s each on 8 vCPUs (AMD EPYC).", "ωB97M-V single point of a molecule in our DFT code, with a search for lower electronic states, 2 runs (2 to 10 atoms): 60 to 83 s each on 8 vCPUs (AMD EPYC).", "ωB97M-V single point in our DFT code, with a search for lower electronic states (72 atoms): 126 s on one H200.", "r²SCAN+rVV10 single point of a molecule in our DFT code, with a search for lower electronic states, 2 runs (11 atoms): 235 to 290 s each on 16 vCPUs (Intel Xeon).", "rev-vdW-DF2 single point of a molecule in our DFT code, with a search for lower electronic states (11 atoms): 57 s on 16 vCPUs (AMD EPYC).", "RPBE single point of a molecule in our DFT code, with a search for lower electronic states (11 atoms): 68 s on 16 vCPUs (Intel Xeon).", "HSE06-D3(BJ) single point of a molecule in our DFT code, with a search for lower electronic states (11 atoms): 18 s on one H100.", "ωB97M-V single point of a molecule in our DFT code, with a search for lower electronic states (11 atoms): 50 s on one H100.", "HSE06-D3(BJ) single point of a molecule in our DFT code, with a search for lower electronic states (3 atoms): 17 s on one H200.", "ωB97M-V single point of a molecule in our DFT code, with a search for lower electronic states (3 atoms): 27 s on one H200.", "r²SCAN+rVV10 single point of the bulk crystal in our DFT code, with a search for lower electronic states (3 atoms): 8 s on 16 vCPUs (AMD EPYC).", "rev-vdW-DF2 single point of the bulk crystal in our DFT code, with a search for lower electronic states (3 atoms): 6 s on 16 vCPUs (AMD EPYC).", "RPBE single point of the bulk crystal in our DFT code, with a search for lower electronic states (3 atoms): 6 s on 16 vCPUs (AMD EPYC).", "HSE06-D3(BJ) single point of the bulk crystal in our DFT code, with a search for lower electronic states (3 atoms): 100 s on 16 vCPUs (AMD EPYC).", "ωB97M-V single point of the bulk crystal in our DFT code, with a search for lower electronic states (3 atoms): 30 s on one H200."]}